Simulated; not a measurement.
{"material": "amorphous SiO₂/largely crystalline HfO₂ with an oxide layer of 50% Dy and 50% V", "family": "dipole layers between amorphous silica and largely crystalline hafnia", "design": {"dopant": "Dy", "codopant": "V", "share": 50}, "added_cations_1e14_per_cm2": {"Dy": 3.63, "V": 3.63}, "method": "Learned potentials made this structure. NEP89 quenched the two films, and PET-MAD relaxed them, and then, with every mass set to 25 u, melted the middle of the stack at 5000 K, held it at 3200 K for 4.5 ps, cooled it to 1400 K in 9 ps and then to 100 K, and relaxed it. r²SCAN in our DFT code at 500 eV (PAW, Γ point, dipole correction) then relaxed it for up to 12 steps, towards 0.12 eV/Å. Atoms tagged 0 stayed where the potentials put them, and those tagged 2 moved as one body. The undoped stacks' and crystalline oxides' values were calculated beforehand in our DFT code, with the same PAW files. A threshold shift is the vacuum step of a blank, which is the same stack with a layer of HfO₂, less this stack's. The learned potential is poor for open 4f shells, so it melted Y in place of Dy, and only the DFT relaxation tells the two apart. There Dy is trivalent, with its 4f electrons held in the core, so their levels are left out of the gap.", "check_against_measurements": "This method missed its check: for six elements, differences between mean shifts were 0.32 V off, where 0.25 was allowed and predicting no change gives 0.44. That supports a large change's direction, and not its size. The other quantities are unchecked. Measured with Dy alone, in other stacks: about −0.25 V from a 1 nm cap, of which an unknown share reached the interface (Van Elshocht et al., Journal of Vacuum Science and Technology B 27, 209, 2009). No measured shift was compared for V.", "limits": "There is no silicon channel, gate metal or fixed charge, and the layer was put at the interface by hand. The potentials have no explicit long-range electrostatics. PET-MAD's energies favour large dipoles more than r²SCAN's do, so it probably exaggerates differences between layers. The slab's free faces can set its gap. The melt's height is fixed by an assumed volume for each oxide, which the added thickness mostly repeats.", "note": "This is one small glass. Its step scatters from glass to glass by 0.6 to 1.2 V, depending on the layer, so only the mean of many is a prediction. A state's shares are as our DFT code divides it among the atoms, and another division would give other shares.", "caution": "Some of these results are doubtful; see the notes after them.", "zero_of_the_shifts": "The blank only adds HfO₂ to HfO₂, which should shift nothing, yet its vacuum step lies 0.26 ± 0.05 V from that of the stack with no layer, for an unknown cause. So the zero of these shifts is unsure by about that much, and those from the blank were mostly more negative than the measured ones.", "threshold_shift_of_all_cells_V": {"mean": -0.297, "standard_error": 0.083, "cells": 126, "mean_from_the_stack_with_no_layer": -0.037}, "r2SCAN": {"vacuum_step_hafnia_less_silica_eV": 1.028, "slab_gap_eV": 1.494, "highest_filled_state_shares": {"Si": 0.0, "O": 0.94, "Hf": 0.05, "V": 0.0, "Dy": 0.0}, "lowest_empty_state_shares": {"Si": 0.01, "O": 0.27, "Hf": 0.01, "V": 0.71, "Dy": 0.01}, "threshold_shift_V": -1.425, "largest_force_left_eV_per_angstrom": 0.061, "dopants": {"Dy": {"effective_coordination_number": 5.49, "oxygen_bond_angstrom": 2.288, "share_of_its_oxygens_on_Si": 0.26, "share_of_its_oxygens_on_Hf": 0.57}, "V": {"effective_coordination_number": 4.02, "oxygen_bond_angstrom": 1.736, "share_of_its_oxygens_on_Si": 0.18, "share_of_its_oxygens_on_Hf": 0.53}}, "Si_O_Si_bridges": 41, "oxygens_on_one_Si": 14, "O_O_bonds": 0}, "structure_from_the_learned_potentials": {"cell_angstrom": [10.5, 10.5, 31.0], "elements": "Si O O Si Si Si Si O O Si Si O Si O O O O O O Si O O Si O O O O Si O Si O Si O O O O O O Si O O O Si O Si O Si Si O Si O Si Si O O Si O O O O O O O Si O Si O O O O O O O O O O Hf O O O O O O Hf Hf O Hf Hf Hf Hf O Hf O O Hf Hf Hf O O O O O O Hf Hf O O O O O O O Hf O O Hf O O O O O Hf O Hf O O O O O O O Hf O Hf O Hf Hf O O O Hf O Hf Hf O O O V O O V Dy O O V O O O Dy Dy O O O O V Dy O O", "tags": "111001111100101010001101100110101000101010111000011100101001101101110101111211211211111112111211211121221121112122111221211122121221121121112211111111111111111111111111", "positions_angstrom": [[2.432, 1.632, 13.348], [3.918, 4.015, 11.071], [1.941, 9.768, 10.728], [3.596, 3.694, 6.827], [5.059, 10.08, 8.647], [8.578, 4.664, 11.815], [2.744, 4.306, 12.158], [8.762, 0.68, 12.185], [4.508, 8.325, 17.726], [7.92, 1.113, 13.505], [6.963, 6.134, 8.414], [6.933, 4.547, 8.705], [9.141, 9.92, 11.264], [4.485, 0.013, 5.436], [3.49, 2.056, 14.489], [4.47, 0.942, 7.951], [8.794, 4.205, 15.977], [0.477, 1.61, 8.094], [4.698, 9.013, 7.499], [1.615, 8.083, 7.286], [8.895, 6.176, 17.846], [10.455, 6.014, 9.515], [4.222, 6.594, 6.78], [10.016, 4.145, 11.259], [7.57, 3.671, 11.059], [10.227, 4.294, 7.436], [6.672, 10.283, 8.813], [4.888, 8.0, 12.997], [2.93, 5.026, 13.545], [5.058, 1.201, 6.434], [8.586, 4.492, 13.399], [3.952, 9.093, 6.035], [9.828, 10.379, 9.892], [4.401, 7.62, 5.499], [2.312, 8.982, 6.077], [0.42, 6.954, 7.213], [1.975, 2.866, 12.393], [8.428, 6.353, 7.712], [4.131, 2.983, 9.811], [5.656, 6.439, 7.522], [10.194, 9.014, 12.192], [4.059, 3.789, 8.374], [3.197, 0.238, 10.815], [3.153, 1.697, 10.061], [7.074, 3.2, 9.596], [4.502, 2.638, 5.983], [7.608, 0.792, 7.914], [0.862, 3.185, 7.911], [8.03, 2.126, 8.786], [7.236, 7.408, 11.123], [4.871, 9.848, 15.675], [0.638, 4.789, 10.341], [9.959, 5.845, 7.952], [2.048, 3.235, 6.811], [7.91, 8.879, 11.151], [10.395, 0.1, 8.348], [6.822, 7.176, 9.598], [1.39, 3.783, 9.338], [3.802, 5.15, 6.178], [4.448, 9.91, 10.127], [3.377, 7.988, 12.535], [8.996, 0.065, 7.485], [0.465, 3.744, 14.542], [9.722, 5.001, 17.073], [0.916, 9.347, 8.087], [9.374, 3.669, 14.548], [5.667, 2.476, 9.869], [5.874, 7.258, 11.941], [6.688, 1.162, 6.598], [1.791, 5.429, 11.286], [2.917, 7.122, 7.695], [8.311, 6.234, 11.496], [3.845, 4.972, 20.754], [1.434, 0.734, 21.242], [9.391, 10.048, 21.037], [6.805, 0.233, 25.564], [1.975, 4.857, 15.366], [8.575, 0.368, 18.764], [8.735, 6.01, 23.923], [3.538, 2.913, 19.072], [0.3, 8.792, 19.002], [9.999, 3.969, 23.182], [7.174, 5.232, 19.487], [7.57, 9.631, 20.223], [9.877, 6.924, 19.567], [9.583, 5.251, 20.709], [1.682, 3.716, 18.871], [5.72, 5.252, 20.938], [0.266, 2.341, 22.162], [5.333, 5.81, 24.433], [9.459, 7.568, 21.658], [5.652, 2.159, 22.592], [4.209, 0.769, 17.918], [3.646, 9.401, 24.391], [4.505, 8.654, 20.703], [10.376, 5.844, 22.591], [7.672, 7.588, 23.217], [6.617, 3.336, 21.023], [5.426, 7.01, 19.828], [5.756, 9.984, 19.46], [6.718, 4.811, 25.407], [1.383, 1.624, 18.859], [0.438, 7.511, 23.687], [5.565, 9.852, 24.373], [10.429, 0.301, 19.462], [1.422, 3.598, 20.912], [7.479, 2.676, 23.474], [6.343, 6.036, 22.661], [2.984, 9.335, 19.537], [6.669, 8.513, 21.663], [2.057, 2.473, 23.308], [8.046, 8.026, 19.233], [2.81, 0.545, 23.136], [6.131, 7.88, 24.543], [1.25, 0.779, 14.084], [6.596, 8.705, 15.138], [3.629, 7.597, 22.094], [6.451, 0.265, 22.756], [4.691, 4.097, 23.41], [4.784, 4.582, 15.319], [3.579, 6.541, 24.935], [2.957, 4.049, 22.269], [6.866, 9.667, 17.038], [5.132, 0.912, 14.331], [8.614, 9.267, 23.834], [9.958, 0.801, 23.278], [1.194, 6.154, 19.015], [8.97, 2.397, 25.513], [7.693, 10.434, 14.625], [1.906, 5.636, 22.901], [4.526, 1.287, 23.96], [8.239, 3.492, 19.717], [7.195, 2.777, 18.195], [8.248, 0.926, 24.394], [0.45, 5.747, 16.33], [10.243, 9.287, 22.72], [8.372, 4.052, 24.608], [9.552, 2.184, 20.536], [2.49, 3.803, 16.926], [3.949, 2.245, 21.47], [2.529, 7.669, 23.691], [1.524, 9.6, 23.439], [3.156, 1.041, 19.915], [6.746, 6.746, 18.296], [3.135, 6.503, 16.149], [8.172, 7.717, 13.988], [5.956, 1.815, 15.885], [0.756, 10.43, 15.6], [0.338, 6.873, 13.427], [5.201, 5.42, 17.604], [5.129, 9.865, 17.525], [2.184, 7.925, 18.029], [8.815, 2.131, 14.437], [5.591, 9.439, 13.341], [9.778, 8.101, 13.724], [6.576, 7.015, 16.302], [10.26, 0.787, 16.61], [6.488, 1.677, 13.085], [1.592, 7.837, 11.595], [7.946, 1.246, 16.799], [3.415, 0.638, 12.428], [10.099, 3.867, 18.207], [5.152, 7.27, 14.436], [3.95, 10.34, 21.643], [4.835, 6.065, 15.978], [4.842, 3.112, 17.313], [10.279, 9.029, 15.082], [1.922, 9.708, 16.497]]}, "structure_after_r2SCAN": {"cell_angstrom": [10.5, 10.5, 31.0], "elements": "Si O O Si Si Si Si O O Si Si O Si O O O O O O Si O O Si O O O O Si O Si O Si O O O O O O Si O O O Si O Si O Si Si O Si O Si Si O O Si O O O O O O O Si O Si O O O O O O O O O O Hf O O O O O O Hf Hf O Hf Hf Hf Hf O Hf O O Hf Hf Hf O O O O O O Hf Hf O O O O O O O Hf O O Hf O O O O O Hf O Hf O O O O O O O Hf O Hf O Hf Hf O O O Hf O Hf Hf O O O V O O V Dy O O V O O O Dy Dy O O O O V Dy O O", "tags": "111001111100101010001101100110101000101010111000011100101001101101110101111211211211111112111211211121221121112122111221211122121221121121112211111111111111111111111111", "positions_angstrom": [[2.736, 1.737, 13.389], [4.007, 4.094, 11.021], [2.024, 9.769, 10.778], [3.596, 3.694, 6.827], [5.059, 10.08, 8.647], [8.691, 4.669, 11.876], [2.892, 4.408, 12.164], [9.052, 0.683, 12.274], [5.006, 8.42, 17.767], [8.324, 1.218, 13.627], [6.963, 6.134, 8.414], [6.933, 4.547, 8.705], [9.347, 9.92, 11.322], [4.485, 0.013, 5.436], [3.862, 2.215, 14.438], [4.47, 0.942, 7.951], [9.205, 4.389, 16.038], [0.477, 1.61, 8.094], [4.698, 9.013, 7.499], [1.615, 8.083, 7.286], [9.371, 6.375, 17.903], [10.455, 5.992, 9.508], [4.222, 6.594, 6.78], [10.135, 4.171, 11.317], [7.689, 3.703, 11.055], [10.227, 4.294, 7.436], [6.672, 10.283, 8.813], [5.159, 8.236, 13.15], [3.192, 5.211, 13.483], [5.058, 1.201, 6.434], [8.808, 4.498, 13.459], [3.952, 9.093, 6.035], [9.916, 10.419, 9.909], [4.401, 7.62, 5.499], [2.312, 8.982, 6.077], [0.42, 6.954, 7.213], [2.185, 2.963, 12.468], [8.428, 6.353, 7.712], [4.174, 3.002, 9.814], [5.656, 6.439, 7.522], [10.413, 9.01, 12.229], [4.059, 3.789, 8.374], [3.253, 0.273, 10.837], [3.187, 1.727, 10.061], [7.12, 3.22, 9.622], [4.502, 2.638, 5.983], [7.608, 0.792, 7.914], [0.862, 3.185, 7.911], [8.03, 2.126, 8.786], [7.371, 7.44, 11.149], [5.295, 10.081, 15.836], [0.704, 4.824, 10.35], [9.959, 5.845, 7.952], [2.048, 3.235, 6.811], [8.129, 8.873, 11.135], [10.395, 0.1, 8.348], [6.865, 7.131, 9.651], [1.39, 3.783, 9.338], [3.802, 5.15, 6.178], [4.479, 9.925, 10.128], [3.623, 8.262, 12.754], [8.996, 0.065, 7.485], [0.829, 3.949, 14.578], [10.159, 5.172, 17.131], [0.916, 9.347, 8.087], [9.738, 3.804, 14.608], [5.71, 2.497, 9.898], [6.043, 7.452, 12.032], [6.688, 1.162, 6.598], [1.881, 5.48, 11.268], [2.917, 7.122, 7.695], [8.386, 6.232, 11.563], [4.396, 5.114, 20.861], [1.941, 0.893, 21.319], [9.914, 10.2, 21.13], [7.333, 0.391, 25.657], [2.405, 4.998, 15.429], [9.025, 0.525, 18.884], [9.263, 6.167, 24.017], [3.985, 3.105, 19.172], [0.805, 8.959, 19.096], [10.527, 4.127, 23.275], [7.653, 5.388, 19.51], [8.081, 9.803, 20.374], [10.351, 7.09, 19.656], [10.048, 5.412, 20.785], [2.128, 3.882, 18.958], [6.257, 5.427, 21.026], [0.783, 2.504, 22.266], [5.86, 5.968, 24.526], [9.985, 7.726, 21.754], [6.173, 2.345, 22.707], [4.698, 0.969, 18.047], [4.173, 9.559, 24.485], [5.026, 8.8, 20.82], [10.902, 6.0, 22.691], [8.199, 7.746, 23.31], [7.154, 3.52, 21.131], [5.92, 7.169, 19.91], [6.274, 10.108, 19.528], [7.245, 4.969, 25.5], [1.855, 1.792, 18.941], [0.965, 7.668, 23.78], [6.093, 10.01, 24.466], [10.904, 0.473, 19.539], [1.929, 3.767, 21.003], [8.007, 2.834, 23.567], [6.884, 6.194, 22.749], [3.544, 9.508, 19.58], [7.139, 8.668, 21.763], [2.585, 2.63, 23.401], [8.52, 8.189, 19.363], [3.337, 0.702, 23.229], [6.658, 8.038, 24.637], [1.599, 0.92, 14.229], [6.941, 8.88, 15.274], [4.154, 7.734, 22.184], [6.978, 0.423, 22.849], [5.219, 4.254, 23.503], [5.107, 4.782, 15.38], [4.106, 6.699, 25.028], [3.484, 4.209, 22.364], [7.294, 9.812, 17.158], [5.538, 1.125, 14.493], [9.141, 9.425, 23.928], [10.485, 0.959, 23.372], [1.665, 6.304, 19.088], [9.497, 2.554, 25.606], [8.081, 10.563, 14.759], [2.433, 5.793, 22.994], [5.053, 1.445, 24.053], [8.742, 3.666, 19.809], [7.653, 2.928, 18.304], [8.775, 1.083, 24.487], [0.901, 5.89, 16.388], [10.774, 9.448, 22.822], [8.899, 4.21, 24.702], [10.058, 2.349, 20.624], [2.925, 3.948, 16.986], [4.468, 2.387, 21.566], [3.056, 7.826, 23.784], [2.051, 9.757, 23.533], [3.634, 1.216, 20.018], [7.224, 6.933, 18.37], [3.513, 6.664, 16.252], [8.468, 7.832, 14.07], [6.383, 2.03, 16.0], [1.134, 10.531, 15.712], [0.627, 6.958, 13.548], [5.627, 5.593, 17.688], [5.577, 10.01, 17.727], [2.662, 8.081, 18.124], [9.273, 2.221, 14.532], [5.912, 9.652, 13.468], [10.069, 8.198, 13.829], [7.002, 7.144, 16.359], [10.696, 0.887, 16.781], [6.909, 1.843, 13.234], [1.889, 7.862, 11.781], [8.371, 1.382, 16.931], [3.552, 0.705, 12.4], [10.53, 4.04, 18.27], [5.466, 7.49, 14.573], [4.462, 10.491, 21.724], [5.219, 6.248, 16.087], [5.309, 3.318, 17.459], [10.616, 9.182, 15.136], [2.332, 9.782, 16.543]]}, "notes_on_the_results": {"known_limit": "Where our DFT code holds a lanthanide's 4f shell in the core, it uses pslibrary's PAW files with an added f projector. That projector was set by agreement with VASP, so a repeat in VASP isn't wholly independent. "}, "run_times": ["melt and quench of 2 cells with the learned potential PET-MAD, 64 runs (168 atoms): 2,543 to 5,725 s each on 4 vCPUs (AMD EPYC, Intel Xeon).", "r²SCAN relaxation in our DFT code, 128 runs (168 atoms): 115 to 1,198 s each on 16 vCPUs (AMD EPYC, Intel Xeon).", "HSE06 single point in our DFT code, 4 runs (168 atoms): 693 to 1,513 s each on 16 vCPUs (AMD EPYC, Intel Xeon)."]}